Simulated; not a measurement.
{"series": "Loss of X from IrX as a radical, in the gas", "what_changes": "the ligand X", "about": "These values are gathered from the members' own records, and the series may have further members that aren't given here. A pair of members is compared in the methods that have both. The methods disagree on it if two put it in opposite orders, each by more than any stated margin, and it's otherwise too close to tell if one is within that margin. Signs are counted likewise. A percentage is null where the mean size is within the margin. Agreement between methods doesn't show that they're right.", "quantities": [{"quantity": "the reaction's enthalpy at 298 K, in kJ/mol", "methods_and_checks": ["Single points, in Gaussian bases, on PBE0-D3(BJ) structures, with shared vibrational and spin–orbit terms. CCSD(T) is in a triple-zeta basis, with MP2's correction to quadruple zeta. A member may never have been made. The check that follows covers only the members that are marked as within it. On 30 measured transition metals' bond enthalpies (nearly all to F, Cl or methyl, and none of them to Zr or Hf), ωB97M-V is off by a mean of 18 kJ/mol (4.8%), and passes the marks that were set beforehand."], "members": [{"member": "IrF (X = F)", "note": "IrF has a degenerate ground state, whose spin–orbit lowering (about 65 kJ/mol to first order) is treated only roughly, and may be missed in part or wholly. Every method shares that error. Ir has a degenerate ground state, whose spin–orbit lowering (about 64 kJ/mol to first order) is treated only roughly, and may be missed in part or wholly. Every method shares that error. The DFT code warned of IrF in CCSD(T) (reference not lowest), so that method's value is less sure.", "ωB97M-V": 378.2, "PBE0-D3(BJ)": 367.7, "r²SCAN-D4": 398.6, "ωB97M(2)": 375.5, "CCSD(T)": 356.3}, {"member": "IrCl (X = Cl)", "note": "IrCl has a degenerate ground state, whose spin–orbit lowering (about 63 kJ/mol to first order) is treated only roughly, and may be missed in part or wholly. Every method shares that error. Ir has a degenerate ground state, whose spin–orbit lowering (about 64 kJ/mol to first order) is treated only roughly, and may be missed in part or wholly. Every method shares that error.", "ωB97M-V": 339.4, "PBE0-D3(BJ)": 339.8, "r²SCAN-D4": 355.8, "ωB97M(2)": 337.6, "CCSD(T)": 314.7}, {"member": "IrBr (X = Br)", "note": "IrBr has a degenerate ground state, whose spin–orbit lowering (about 64 kJ/mol to first order) is treated only roughly, and may be missed in part or wholly. Every method shares that error. Ir has a degenerate ground state, whose spin–orbit lowering (about 64 kJ/mol to first order) is treated only roughly, and may be missed in part or wholly. Every method shares that error.", "ωB97M-V": 287.1, "PBE0-D3(BJ)": 296.6, "r²SCAN-D4": 310.7, "ωB97M(2)": 297.9, "CCSD(T)": 275.5}, {"member": "IrI (X = I)", "note": "IrI has a degenerate ground state, whose spin–orbit lowering (about 65 kJ/mol to first order) is treated only roughly, and may be missed in part or wholly. Every method shares that error. Ir has a degenerate ground state, whose spin–orbit lowering (about 64 kJ/mol to first order) is treated only roughly, and may be missed in part or wholly. Every method shares that error.", "ωB97M-V": 243.0, "PBE0-D3(BJ)": 256.5, "r²SCAN-D4": 266.0, "ωB97M(2)": 258.8, "CCSD(T)": 236.6}], "agreement": {"margin": 4.0, "all methods": {"on_each_member's_sign": {"agree": 4, "disagree": 0}, "on_each_pair's_order": {"agree": 6, "disagree": 0}}, "PBE0-D3(BJ) against ωB97M-V": {"on_each_member's_sign": {"agree": 4, "disagree": 0}, "on_each_pair's_order": {"agree": 6, "disagree": 0}, "mean_difference": 3.23, "mean_absolute_difference_as_percent_of_the_mean_size": 2.7, "mean_absolute_difference_in_changes_between_members_as_percent_of_their_mean_size": 17.7}, "r²SCAN-D4 against ωB97M-V": {"on_each_member's_sign": {"agree": 4, "disagree": 0}, "on_each_pair's_order": {"agree": 6, "disagree": 0}, "mean_difference": 20.9, "mean_absolute_difference_as_percent_of_the_mean_size": 6.7, "mean_absolute_difference_in_changes_between_members_as_percent_of_their_mean_size": 5.3}, "ωB97M(2) against ωB97M-V": {"on_each_member's_sign": {"agree": 4, "disagree": 0}, "on_each_pair's_order": {"agree": 6, "disagree": 0}, "mean_difference": 5.53, "mean_absolute_difference_as_percent_of_the_mean_size": 2.5, "mean_absolute_difference_in_changes_between_members_as_percent_of_their_mean_size": 14.9}, "CCSD(T) against ωB97M-V": {"on_each_member's_sign": {"agree": 4, "disagree": 0}, "on_each_pair's_order": {"agree": 6, "disagree": 0}, "mean_difference": -16.1, "mean_absolute_difference_as_percent_of_the_mean_size": 5.2, "mean_absolute_difference_in_changes_between_members_as_percent_of_their_mean_size": 14.2}}}, {"quantity": "the length of the bond that breaks, in Å", "methods_and_checks": ["Relaxed in PBE0-D3(BJ), in the DFT code. On 33 measured gas-phase bond lengths, PBE0-D3(BJ) is off by a mean of 0.009 Å (0.5%), and passes the marks that were set beforehand."], "members": [{"member": "IrF (X = F)", "PBE0-D3(BJ)": 1.833}, {"member": "IrCl (X = Cl)", "PBE0-D3(BJ)": 2.146}, {"member": "IrBr (X = Br)", "PBE0-D3(BJ)": 2.28}, {"member": "IrI (X = I)", "PBE0-D3(BJ)": 2.448}]}]}